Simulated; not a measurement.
{"formula": "Mg2IrSi2", "space_group": "P4/mbm", "property": "electron–phonon coupling and superconductivity", "method": {"name": "An attempt at harmonic phonons and their coupling to the electrons by linear response in r²SCAN, without spin–orbit coupling", "program": "dft", "known_error": "In our tests, several metals that have been made had an imaginary phonon in PBEsol, and of the 48 that didn't, three had one in r²SCAN."}, "values": {"electron_phonon_coupling_lambda": null, "superconducting_temperature_K": null}, "structure": {"cell": {"a": 6.217, "c": 4.158}, "sites": [["Mg", "4g", 0.1778, 0.6778, 0], ["Ir", "2b", 0, 0, 0.5], ["Si", "4h", 0.3667, 0.8667, 0.5]], "relaxed_in": "r²SCAN", "starting_structure": "a calculated one from the Open Quantum Materials Database"}, "ground_state": {"method": "r²SCAN", "program": "dft", "energy_above_hull_meV_per_atom": 9, "magnetic_order": "none"}, "notes_on_the_results": {"notes": ["No value is given. Its phonons are real at the calculated wavevectors but come out imaginary between them, as they do in a crystal that is nearly unstable, or on a mesh that is too coarse. One such is 0.5i meV, which may be a real instability or the interpolation's fault. There were 4 runs, in which the phonons' mesh, the k-points and the Fermi surface's mesh stood for supercells of the following widths. At 12, 36 and 97 Å, some phonons came out imaginary between the calculated wavevectors. At 15, 30 and 105 Å, the same happened. At 17, 33 and 100 Å, the same happened. At 19, 37 and 112 Å, the same happened. No larger mesh was tried, by our limits on a calculation's memory and time. Spin–orbit coupling is left out, which may matter with Ir."]}, "run_times": {"this_property": ["r²SCAN single point, 2 runs (10 atoms): 7 s (54 k-points) and 24 s (512 k-points) on 4 vCPUs (Intel Xeon).", "r²SCAN relaxation (10 atoms, 216 k-points, 3 steps): 24 s on 4 vCPUs (Intel Xeon).", "r²SCAN DFPT electron–phonon coupling with its ground state, Boltzmann resistivity and Eliashberg equations, completed despite an imaginary phonon, 4 runs (10 atoms): from 7.5 min (128 k-points, 16-point q-mesh, 5,488-point fine k- and q-mesh) to 31 min (216 k-points, 8-point q-mesh, 4,096-point fine k- and q-mesh) on 60 vCPUs (Intel Xeon), summing to 64 min.", "Together these used 64 vCPU-hours."]}}